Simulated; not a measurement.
{"title": "Cl₂ breaking the Ge–Ge chain bond of (*Ge)(*GeH)₂GeH, on Ge(110), with one H on each top Ge atom", "sort": "cleavage of a chain bond", "process": "chemical etching, by neutral molecules or atoms in a vacuum, with no ions, light or solvent", "equation": "(*Ge)(*GeH)₂GeH + Cl₂(g) → (*Ge)(*GeH)GeHCl + *GeHCl", "notation": "A star marks an atom that is bound to the rest of the solid, a dot a dangling bond, and (g) one molecule or atom in the gas.", "surface": "Ge(110), with one H on each top Ge atom.", "molecules": ["Cl₂, chlorine"], "series": [{"series": "A molecule breaks one of a surface atom's bonds (the proton's relay: none; the surface: Ge(110), with one H on each top Ge atom; the site: 1; the bond: to *GeH (a chain bond); the atom's end groups: H; the atom's bonds to the solid: 3)", "what_changes": "the etchant", "here": "Cl₂"}, {"series": "A molecule breaks one of a surface atom's bonds (the etchant: Cl₂; the proton's relay: none; the surface: Ge(110), with one H on each top Ge atom; the site: 1; the atom's end groups: H; the atom's bonds to the solid: 3; the kind of bond: one to the solid)", "what_changes": "the bond", "here": "to *GeH (a chain bond)"}, {"series": "A molecule breaks one of a surface atom's bonds (the etchant: Cl₂; the proton's relay: none; the surface: Ge(110), with one H on each top Ge atom; the site: 1; the bond: to *GeH (a chain bond); the atom's bonds to the solid: 3)", "what_changes": "the atom's end groups", "here": "H"}, {"series": "A molecule breaks one of a surface atom's bonds (the etchant: Cl₂; the proton's relay: none; the atom's end groups: H; the atom's bonds to the solid: 3; the kind of bond: one to the solid)", "what_changes": "the surface and its site, and where an atom has unlike bonds the one that breaks", "here": "Ge(110), with one H on each top Ge atom; site 1; (*Ge)(*GeH)₂GeH; bond to *GeH (a chain bond)"}], "method": {"slab": "The slab was cut from the bulk crystal, with 5 atomic layers and an H-capped back. The lowest layer and its H are held. For this record DFT relaxed all but the 24 held atoms of the slab's 84 (Ge₆₀H₂₄), in a periodic cell of 12.00 by 11.31 Å at 90° (1.36 nm²) that is 22.5 Å high. The cell's sides and the held atoms' places were set beforehand, with our DFT code, another plane-wave PAW code.", "dft": "Plane-wave PAW DFT in VASP 6.6.1, with a cutoff of 500 eV, a 2×2 mesh of k-points shifted from Γ by 0.5 and 0.5 of a step, Gaussian smearing of 0.01 eV and a dipole correction. Each gas is one molecule in a box, at the same cutoff. The PAW datasets are VASP's Cl_h, Ge_GW, Ge_d and H_GW, whose projectors are applied in real space on slabs. Of an element's two, the one with the d shell as valence is for its atoms in the bonds that the search named, those that leave, those bound to N, O or F before the step, and a gas's. Structures were converged on r²SCAN+rVV10's own forces, to 0.03 eV/Å unless a doubt says otherwise, by our optimiser, in which a learned potential only chooses the next point. A few later relaxations took BFGS steps instead. Each energy is then a single point from a fresh start, with its total moment held at a whole number. Where a closed shell on a slab had orbitals that polarise easily, or a narrow gap, a start with opposed moments was tried too, and a triplet if that won, if the gap was narrow or, in r²SCAN+rVV10, if one atom had filled and empty levels close together. A molecule with a small gap was tried at other total moments. Other methods began from r²SCAN+rVV10's moments, and on a slab kept an open shell's total. The lowest state is given, and that search can miss a lower one. The values in HSE06-D3(BJ), rev-vdW-DF2 and RPBE are such single points on r²SCAN+rVV10's structures, and not those methods' own minima or saddles. RPBE has no dispersion term, so can put a state that dispersion binds, as it does a large adsorbed molecule, far too high. Short launches in RPBE start each run, seed its spins, and print the charges of r²SCAN+rVV10's orbitals, which they then hold still. Their energies and forces, of which VASP can warn, aren't used. HSE06's exact exchange is on VASP's coarser grid (PRECFOCK = Fast), which by an estimate puts about 1% of such cases off by 0.02 to 0.05 eV, or over 10% of a small value.", "search": "Paths were searched with the potential PET-MAD (PET-MAD-S 1.6, learned from r²SCAN without spin), with D3(BJ) added. From 2 choices of reacting atoms it relaxed 80 poses with the bonds half made, tried to climb from 2 of them to saddles, and drove the bonds from 26 other starts, and found 0 paths. A path, or another reaction altogether, may exist. Beside those counts, a second search from 22 new starts, with another learned potential, offered DFT no further path. Paths that begin after some other reaction were refused. That was so for 25 of the first search's tries, so another reaction may come first. Products with no other broken bond were also sought from every side of the bond. A further try sought open lines along which to lead the etchant to the bond, but none looked promising in PET-MAD, so DFT followed none.", "zero_point_terms": "They are harmonic, from the vibrations of 12 atoms at and around the reacting bonds, with all the others held. DFT's are from central differences of 0.03 Å, which soften the turning of an X–H, so that a free H₂'s or HF's reads up to about 200i cm⁻¹. "}, "known_errors": ["Where 17 saddles from the same search were set against experiments, mostly for small molecules on silicon and metals, r²SCAN+rVV10's energy from the gas was off by 0.38 eV on average (70% of their mean size), and too low in 16. Against seven measured activation energies of eliminations from silanes, halodisilanes and germanes in the gas, r²SCAN+rVV10 with zero-point terms was off by 0.18 eV on average (8%), and missed our mark on the changes between like reactions (0.28 eV off, or about 100% of their mean size). On those molecules ωB97M-V (7%) and CCSD(T) (5%) met our marks. The highest step of one atom's removal didn't predict the measured activation energies of eight whole etches of Si and SiO₂, and missed our mark. Three of those, all by halogens or their atoms, had a stage for which no path to a stable product was found, and the other five were off by 0.8 eV on average (about 80%). These checks, and any counts of repeated searches, are from calculations in our DFT code, another code. The quickest 26 of 28 steps that were searched afresh in both codes had the same sort of outcome, though in one a search found only a part of the path. Their r²SCAN+rVV10 barriers and other energies differed by a mean 0.018 eV (under 2%), and by at most 0.05 eV but for two reaction energies (0.13 and 0.28 eV), whose searches probably found different products. The other 2 weren't compared.", "In a random 44 steps with a whole barrier, a harder search from another seed moved that by a mean 0.04 eV (3%), and lowered no highest saddle by over 0.05 eV, but in two it found only a barrier 0.3 or 0.5 eV (5 or 48%) higher. Of eight with a partial or stray path, it lowered one by 1.05 eV (75% of those barriers' mean). Of 11 with no barrier, it gave a saddle in one. ", "Energies are electronic ones, extrapolated to no smearing, with no zero-point, thermal or entropy terms and no spin–orbit coupling. They hold for this slab and coverage, and the slab's size wasn't varied for this case."], "doubts": ["In this step both of the molecule's halves form new bonds. A step in which one atom is taken and the rest escapes as a radical wasn't searched, and may be easier."], "reacting_bonds": {"mechanism_searched": "The reacting Ge atom gains Cl, and the Ge atom from which it parts gains Cl.", "where_the_product's_search_began": "directly", "bonds_to_form": ["Ge49–Cl85", "Ge57–Cl86"], "bonds_to_break": ["Cl85–Cl86", "Ge49–Ge57"]}, "outcome": "No path for this step was found, so the barrier is unknown. The search ended thus: “The search with the potential found no path.” The product is the lowest that a separate search with the potential found, relaxed by DFT. That was the first search's, and a lower one was then found.", "values": [{"quantity": "barrier", "definition": "No path was found.", "eV": null}, {"quantity": "reaction energy", "definition": "The energy of the surface after the step less that of the reactants apart. It's negative where the step releases energy.", "eV": {"r²SCAN+rVV10": -1.85, "HSE06-D3(BJ)": -1.83, "rev-vdW-DF2": -1.64, "RPBE": -0.81}, "agreement": "The slab's 3 methods with dispersion agree on the sign, and span 0.21 eV, or 11% of r²SCAN+rVV10's value. RPBE, without dispersion, has the same sign as r²SCAN+rVV10.", "zero_point_term_to_add_eV": {"r²SCAN+rVV10": 0.06}}, {"quantity": "reaction energy to the lowest product found", "definition": "The same equation's energy, to the lowest product found, which was built from another form of it by exchanging the places of unlike groups on one or two atoms, and relaxed by DFT. No path to that product was calculated. This case's series take this value. Its route or site: directly. In it Ge49 is bonded to H73, Cl85, Ge55 and Ge45; Ge57 is bonded to H81, Cl86, Ge40 and Ge51; Cl85 is bonded to Ge49; Cl86 is bonded to Ge57.", "eV": {"r²SCAN+rVV10": -2.14, "HSE06-D3(BJ)": -2.15, "rev-vdW-DF2": -1.92, "RPBE": -1.15}, "agreement": "The slab's 3 methods with dispersion agree on the sign, and span 0.23 eV, or 11% of r²SCAN+rVV10's value. RPBE, without dispersion, has the same sign as r²SCAN+rVV10."}], "states": {"about": "All of these are r²SCAN+rVV10's, unless a key names another method. An atom's number is its place in the cell, and a bonded neighbour is any atom within about 1.3 times the sum of the covalent radii, which at a saddle can be a mere contact. Energies count from the surface before the step, with any arriving gas far away. Stiff vibrations are the harmonic ones above 1300 cm⁻¹, of the atoms around the reacting bonds alone. A slab's gap and edges are those of the whole thin slab at its k-points, surface states and underside included, so they aren't the material's own. Those points omit Γ, so they can overstate even the slab's gap, and serve only to compare states. Where a molecule has no bound empty level, its LUMO is a state of its box. The dipole is the whole cell's, and is positive where its positive end is on top. Bader's charges are left out where their basins were doubtful, and on a slab with covalent bonds between like atoms, where their signs can mislead. Hirshfeld's are on another scale, and are usually several times smaller. ", "in_order": [{"state": "the surface before the step", "is": "a minimum", "lengths_Å": {"Ge49–Ge57": 2.43}, "stiff_vibrations_per_cm": [2040, 2040, 2044, 2064], "bonded_neighbours_Å": {"Ge49": "H73 1.54, Ge55 2.43, Ge57 2.43, Ge45 2.44", "Ge57": "H81 1.54, Ge49 2.43, Ge51 2.43, Ge40 2.44"}, "hirshfeld_charges_e": {"Ge49": 0.06, "Ge57": 0.06}, "gap_eV": {"r²SCAN+rVV10": 2.13, "HSE06-D3(BJ)": 2.47}, "band_edges_from_the_vacuum_eV": {"r²SCAN+rVV10": {"highest_filled": -4.97, "lowest_empty": -2.85}, "HSE06-D3(BJ)": {"highest_filled": -5.14, "lowest_empty": -2.67}}, "dipole_e_Å": 0.0}, {"state": "the arriving gas", "is": "a molecule of Cl₂", "lengths_Å": {"Cl85–Cl86": 1.99}, "bonded_neighbours_Å": {"Cl85": "Cl86 1.99", "Cl86": "Cl85 1.99"}, "hirshfeld_charges_e": {"Cl85": 0.0, "Cl86": 0.0}, "homo_lumo_gap_eV": {"r²SCAN+rVV10": 3.5, "HSE06-D3(BJ)": 4.8}}, {"state": "the surface after the step", "is": "a minimum", "energy_eV": -1.85, "lengths_Å": {"Ge49–Cl85": 2.19, "Ge57–Cl86": 2.19, "Cl85–Cl86": 3.26, "Ge49–Ge57": 4.01}, "stiff_vibrations_per_cm": [2083, 2085, 2086, 2106], "bonded_neighbours_Å": {"Ge49": "H73 1.54, Cl85 2.19, Ge55 2.44, Ge45 2.44", "Ge57": "H81 1.54, Cl86 2.19, Ge51 2.44, Ge40 2.44", "Cl85": "Ge49 2.19", "Cl86": "Ge57 2.19"}, "hirshfeld_charges_e": {"Ge49": 0.15, "Ge57": 0.14, "Cl85": -0.12, "Cl86": -0.12}, "gap_eV": {"r²SCAN+rVV10": 1.99, "HSE06-D3(BJ)": 2.36}, "band_edges_from_the_vacuum_eV": {"r²SCAN+rVV10": {"highest_filled": -5.34, "lowest_empty": -3.35}, "HSE06-D3(BJ)": {"highest_filled": -5.5, "lowest_empty": -3.14}}, "dipole_e_Å": -0.29}]}, "structures": {"about": "Positions in Å of the reacting groups and the atoms that hold them, with the vacuum along +z. The minima and saddles are r²SCAN+rVV10's. The slab is periodic in its plane, so two bonded atoms may be printed a cell apart.", "the surface before the step": "Ge40 8.00 4.24 13.23; Ge45 6.00 0.00 13.23; Ge49 6.00 1.43 15.20; Ge51 10.00 1.43 15.21; Ge55 4.00 2.82 15.21; Ge57 8.00 2.82 15.20; H73 6.00 0.53 16.46; H81 7.99 3.72 16.46", "the surface after the step": "Ge40 8.01 4.30 13.21; Ge45 5.98 -0.06 13.21; Ge49 5.41 0.89 15.39; Ge51 10.02 1.38 15.27; Ge55 3.99 2.87 15.27; Ge57 8.58 3.35 15.38; H73 4.37 -0.11 15.91; H81 9.63 4.35 15.90; Cl85 6.96 0.49 16.89; Cl86 7.04 3.75 16.89"}, "run_times": ["search for the step's paths with the learned potential PET-MAD and D3(BJ), 2 runs (86 atoms): 786 to 1,230 s each on 16 vCPUs (AMD EPYC, Intel Xeon).", "starts for a second search with the learned potential PET-MAD and D3(BJ), 2 runs (86 atoms): 169 to 170 s each on 8 vCPUs (AMD EPYC).", "searches for saddles and their ends with a learned potential, and not DFT, 2 runs (86 atoms): 32 to 285 s each on one shared H100.", "search for the lowest product with the learned potential PET-MAD and D3(BJ) (86 atoms): 124 s on 16 vCPUs (Intel Xeon).", "single points on a second search's paths with the learned potential PET-MAD and D3(BJ) (86 atoms): 30 s on 4 vCPUs (Intel Xeon).", "search for open lines to the bond with the learned potential PET-MAD and D3(BJ) (86 atoms): 500 s on 16 vCPUs (AMD EPYC).", "search for an intact product with the learned potential PET-MAD and D3(BJ) (86 atoms): 361 s on 16 vCPUs (AMD EPYC).", "single points of a molecule or a capped cluster in HSE06-D3(BJ), ωB97M-V, r²SCAN+rVV10, in a triple-zeta basis, in PySCF (2 atoms): 11 s on 8 vCPUs (Intel Xeon).", "CCSD(T) of a molecule or a capped cluster in a triple-zeta basis, with MP2 in a quadruple-zeta one, in PySCF (2 atoms): 8 s on 8 vCPUs (Intel Xeon)."]}